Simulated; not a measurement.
{"formula": "HgBeS2", "space_group": "Pna2_1", "property": "point defect", "of": {"defect": "Hg on S's site", "site": ["S", "4a", 0.1122, 0.1553, 0.5956]}, "method": {"name": "HSE06 supercell at one k-point, with the atoms held where r²SCAN left them after a search in PBEsol, and corrected for its size", "program": "VASP 6.6.1, with our DFT code for the band gap and the permittivities, and pydefect 0.10.1 for the correction"}, "notes": ["VASP then ran HSE06 on seven of the defect's structures and on the perfect cell, with the atoms held. Those are the states that were stable in r²SCAN or might become so, and the hybrid hasn't tested any other charge. The valence-band top is the perfect cell's highest level, moved by r²SCAN's step from its k-point to the true top, and the gap of 2.6 eV is HSE06's by our DFT code. These values leave out spin–orbit coupling, which hardly changes the ground state's gap.", "Only the nearest neighbours are listed, so longer bonds may be left out.", "The remaining notes are on the crystal's structure and ground state.", "The gap in r²SCAN is typically 20 to 30% too narrow, by our tests."], "caution": "Some of these results are doubtful; see the notes after them.", "structure": {"cell": {"a": 6.446, "b": 7.65, "c": 6.249}, "sites": [["Hg", "4a", 0.0867, 0.1249, 0], ["Be", "4a", 0.0701, 0.6254, 0.0065], ["S", "4a", 0.0507, 0.5936, 0.6683], ["S", "4a", 0.1122, 0.1553, 0.5956]], "relaxed_in": "r²SCAN", "starting_structure": "a calculated one from the Alexandria database"}, "values": {"host_band_gap_eV": 2.58, "stable_charges": [2, 1, 0], "further_charges_may_be_stable": true, "transition_levels": [{"charges": "+2/+1", "above_valence_band_eV": 2.0, "below_conduction_band_eV": 0.57}, {"charges": "+1/0", "above_valence_band_eV": 2.12, "below_conduction_band_eV": 0.46}]}, "ground_state": {"method": "r²SCAN", "program": "our DFT code", "energy_above_hull_meV_per_atom": 44, "magnetic_order": "none"}, "notes_on_the_results": {"notes": ["Charges from +2 to −4 were calculated, in a supercell of 64 atoms whose images lie 11.8 Å apart. There, at one mean-value k-point, away from Γ, VASP relaxed 22 defect structures with PBEsol, and then, with r²SCAN, the best at each charge that the defect held. A relaxation stops, often at its first step in the second functional, once it is predicted to gain under 4 meV more in the first or 8 meV in the second, and that gain is counted. One that runs out of steps may have up to 50 meV left. The size correction (after Kumagai and Oba) uses a static permittivity of 12.7 to 13.5 by axis. Of two sites it is on the one that is lowest at a charge of −4, by 0.58 eV in PBEsol. Its other charges were started only there, and on another site its levels may differ.", "As the Fermi level rises through the gap, the defect's charge seems to go from +2 to +1, then 0. (+2/+1) lies 2.00 eV above the valence-band top and 0.57 eV below the conduction-band bottom. (+1/0) lies 2.12 eV above the valence-band top and 0.46 eV below the conduction-band bottom. No negative state was found to be stable in the gap (though the crossing (0/−1) lies only 0.02 eV inside the conduction band).", "Counting from the valence-band top, the study from r²SCAN's energies, in the same gap, has (+2/+1) at 1.77 eV; (+1/0) unsettled at 2.18 eV; (0/−1) at 2.49 eV; (−1/−2) at 2.55 eV. That study's energy at a charge of +1 isn't plain r²SCAN's, whose self-interaction tends to spread a carrier. The trapped electron's energy is taken from its orbital, as calculated in the same structure without that carrier. Not all of that study's levels are settled.", "At a charge of 0, it has 2 Hg at 2.66 Å and 2 Be at 2.66 to 2.72 Å, where S had 2 Be at 2.13 Å and 2 Hg at 2.56 Å, and lies 0.4 Å off the site. At a charge of +1, with one unpaired electron and 49% of the atoms' spin on two Hg, it has 2 Be at 2.63 to 2.71 Å and 3 Hg at 2.74 to 3.56 Å, where S had 2 Be at 2.13 Å and 3 Hg at 2.54 to 3.73 Å. At a charge of +2, it has 2 Be at 2.69 to 2.72 Å and 2 Hg at 2.95 to 2.99 Å, where S had 2 Be at 2.13 Å and 2 Hg at 2.56 Å.", "With self-interaction taken out, the study in r²SCAN traps an electron 0.81 eV from the conduction-band bottom, at a charge of +1. Methods can differ by half an eV or more on such a carrier, even on one structure.", "The study in r²SCAN has these doubts, which the hybrid hasn't tested. A separate search, for the crystal's doping limits, found this defect lower, with a formation energy at the valence-band top of 7.90 eV at a charge of −2, though perhaps on another site. So a stable charge or a level may be missing or wrong here.", "The charge +1 is stable by only 0.06 eV, which is within this method's error, so it may not be stable at all. HSE06 often makes so wide a gap too narrow, by a few tenths of an eV or, in the widest, by over 2 eV, so levels may lie further from one edge or both than is given, and one just inside the true gap may be missed."], "on_the_method": {"known_error": "This sort of defect wasn't checked systematically, but donors' levels deeper than 0.1 eV were 0.3 eV from measured ones on average, and anion vacancies' 0.5 eV."}}, "run_times": {"this_property": ["Our DFT code, r²SCAN single point (16 atoms, 36 k-points): 13 s on 4 vCPUs (AMD EPYC).", "Our DFT code, HSE06 single point (16 atoms, 36 k-points): 59 s on 16 vCPUs (AMD EPYC).", "Our DFT code, r²SCAN single point with band energies (16 atoms, 64 k-points, bands at 4 k-points): 16 s on 4 vCPUs (AMD EPYC).", "Our DFT code, r²SCAN DFPT Γ-point phonons, permittivity and Born charges with their ground state (16 atoms, 54 k-points, further k-points of its own for the field's response): 54 s on 16 vCPUs (AMD EPYC).", "pydefect, finite-size charge corrections, 39 runs: 2 to 3 s each on 4 vCPUs (AMD EPYC), summing to 85 s.", "Its runs, timed or not, include those on the perfect crystal, and the semilocal search for the defect's structures."]}}